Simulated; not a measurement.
{"formula": "Fe3Al2Si4", "space_group": "Cmcm", "property": "relaxed structure and ground state", "method": {"name": "LDA", "program": "dft", "in_general": "The crystal is relaxed with density functional theory in a plane-wave PAW code, using LDA, the local density approximation, with spin. DFT starts from a learned potential's guess (PET-MAD or PET-OMat) where that lies near the starting structure, and from the starting structure too where the guess goes far. A few collinear magnetic orders are tried wherever a moment survives, and the relaxation keeps the starting symmetry unless such an order lowers it. All this is at 0 K, for perfectly ordered crystals, without zero-point energy, spin–orbit coupling, a Hubbard U or long-range dispersion forces.", "caveats": ["Its PAW files were made for PBE, and in tests two programs' LDA formation energies typically differed by 0.01 eV per atom, and by 0.02 in oxides."]}, "structure": {"cell": {"a": 3.599, "b": 12.006, "c": 9.899}, "sites": [["Fe", "4c", 0, 0.1468, 0.25], ["Fe", "8f", 0, 0.3498, 0.126], ["Al", "8f", 0, 0.4429, 0.6096], ["Si", "4c", 0, 0.7578, 0.25], ["Si", "4c", 0, 0.9535, 0.25], ["Si", "8f", 0, 0.1801, 0.0132]], "relaxed_in": "LDA", "starting_structure": "a measured one from the Crystallography Open Database", "before_relaxation": {"space_group": "Cmcm", "cell": {"a": 3.669, "b": 12.385, "c": 10.147}, "sites": [["Fe", "4c", 0, 0.1472, 0.25], ["Fe", "8f", 0, 0.351, 0.1254], ["Al", "8f", 0, 0.4425, 0.6086], ["Si", "4c", 0, 0.7604, 0.25], ["Si", "4c", 0, 0.9552, 0.25], ["Si", "8f", 0, 0.1809, 0.015]]}}, "values": {"volume_Å3_per_atom": 11.88, "density_g_per_cm3": 5.18, "formation_energy_eV_per_atom": -0.525, "band_gap_eV": 0.0, "magnetic_order": "none"}, "measured": ["Measured at 293 K: a = 3.669 Å, b = 12.385 Å and c = 10.147 Å (Yanson et al., Acta Crystallographica C, 1996; COD 2005762). The relaxed volume is 7.2% smaller. In the measured cell, the relaxed fractional coordinates put every atom within 0.04 Å of its measured place."], "notes_on_the_results": {"notes": ["Relaxed Fe₃Al₂Si₄: space group Cmcm, 18 atoms in the primitive cell, 11.88 Å³ per atom, 5.18 g/cm³", "Neighbours: Fe1 has 5 Si (2 at 2.24, 1 at 2.32 and 2 at 2.38 Å), 4 Al at 2.52 Å and 2 Fe at 2.73 Å. Fe2 has 7 Si at 2.29 to 2.51 Å, 2 Fe at 2.46 and 2.73 Å and 2 Al at 2.49 and 2.59 Å. Al has 4 Fe (1 at 2.49, 2 at 2.52 and 1 at 2.59 Å), 5 Si (2 at 2.52, 2 at 2.59 and 1 at 2.78 Å) and 2 Al at 2.57 and 2.78 Å. Si1 has 6 Fe (2 at 2.24 and 4 at 2.44 Å), 3 Si (1 at 2.35 and 2 at 2.71 Å) and 2 Al at 2.78 Å. Si2 has 5 Fe (1 at 2.32 and 4 at 2.51 Å), 1 Si at 2.35 Å and 4 Al at 2.59 Å. Si3 has 4 Fe (2 at 2.29, 1 at 2.32 and 1 at 2.38 Å), 3 Si (2 at 2.47 and 1 at 2.71 Å) and 2 Al at 2.52 Å.", "Formation energy: −0.525 eV per atom, from hcp Fe (space group P6_3/mmc; LDA puts this form 160 meV per atom lower than bcc Fe), fcc Al (space group Fm-3m) and Si (space group Fd-3m).", "Magnetism: no moments. No lower state came from starting with parallel or opposed spins.", "Band gap (LDA): none, so it is a metal. Its electrons could fill whole bands, but these overlap the next by at least 1.57 eV. The density of states at the Fermi level, averaged over about 0.1 eV, is 0.20 per eV per atom."]}, "run_times": {"this_calculation": ["LDA single point, 13 runs (18 atoms): from 11 s (180 k-points, light settings) to 36 s (180 k-points, spin-polarised, light settings) on 4 vCPUs (AMD EPYC), summing to 5.1 min.", "LDA single point, 7 runs (spin-polarised, light settings): from 8 s (18 atoms, 180 k-points) to 21 s (36 atoms, 96 k-points) on 16 vCPUs, summing to 97 s.", "LDA relaxation (18 atoms, 180 k-points, 6 steps): 10 s on 16 vCPUs (AMD EPYC).", "LDA single point with band energies (18 atoms, 288 k-points, bands at 187 k-points): 14 s on 16 vCPUs (AMD EPYC).", "Together these used 53 vCPU-minutes."]}}